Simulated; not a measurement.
{"formula": "Tb2Ti3Si4", "space_group": "P4_12_12", "property": "Bader charges", "method": {"name": "r²SCAN, with Bader's analysis of the density", "program": "our DFT code", "known_error": "In our tests on ten compounds of lanthanides with 4f in the core, our DFT code's charge on the lanthanide was 0.03 to 0.08 e higher than VASP's, and no other element's differed by more."}, "notes": ["Sites are numbered by element in the order of the structure's list, and are given only where an element's atoms differ by 0.05 e or more.", "A Bader charge is not an oxidation state: in a salt it's usually smaller, and in an alloy it also counts how the atoms share the space.", "Our own script averages the atoms' charges, and gives any maximum of the density on a bond between two like atoms of a non-metal or metalloid to those atoms.", "Electrons between the atoms, as in an electride, count as an atom's unless the density has a maximum there.", "The remaining notes are on the crystal's structure and ground state.", "Tb is calculated as trivalent, with its 4f electrons held in the core, so their moment and levels are left out. Its PAW file is pslibrary's, regenerated with an added f projector that was set by agreement with VASP.", "r²SCAN can give a metal moments that are too large, or that the real one lacks, and can choose the wrong order."], "structure": {"cell": {"a": 7.063, "c": 12.968}, "sites": [["Tb", "8b", 0.0009, 0.3402, 0.0338], ["Ti", "4a", 0.6717, 0.6717, 0], ["Ti", "8b", 0.0085, 0.1535, 0.6238], ["Si", "8b", 0.0476, 0.71, 0.9357], ["Si", "8b", 0.1292, 0.2038, 0.8157]], "relaxed_in": "r²SCAN", "starting_structure": "a measured one from the Crystallography Open Database"}, "values": {"mean_charges_e": {"Tb": 1.4, "Ti": 1.21, "Si": -1.61}, "charges_of_unlike_sites_e": {"Ti1": 1.17, "Ti2": 1.23}, "mean_basin_volumes_Å3": {"Tb": 16.8, "Ti": 11.6, "Si": 23.3}}, "ground_state": {"method": "r²SCAN", "program": "our DFT code", "energy_above_hull_meV_per_atom": 0, "magnetic_order_without_4f_moments": "ferromagnetic"}, "run_times": {"this_property": ["Our DFT code, r²SCAN single point with Bader charges (36 atoms, 144 k-points, spin-polarised): 4.1 min on 16 vCPUs (AMD EPYC)."]}}